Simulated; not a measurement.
{"formula": "AuRhS2", "space_group": "P2/c", "property": "effective masses", "method": {"name": "r²SCAN without spin–orbit coupling or phonons, as the bare bands' conductivity masses, averaged over each edge's carriers at 300 K", "program": "The DFT code and BoltzTraP2 26.3.1", "known_error": "We have no test on the edges of a gap that may lie between d levels, whose masses depend strongly on the functional."}, "notes": ["A carrier's mass is the harmonic mean over directions.", "The distance to the next band is the least at one k-point, among the states within 0.1 eV of the edge.", "Spin–orbit coupling on its heavy atoms can change the masses markedly.", "Coordinates of k are in the reciprocal axes of the conventional cell."], "caution": "Some of these results are doubtful; see the notes after them.", "values": {"electron_mass_mₑ": 0.34, "electron_masses_by_direction_mₑ": {"at 19° from a": 0.26, "at 19° from the normal to the ab plane": 0.4, "along b": 0.44}, "electron_density_of_states_mass_mₑ": 0.74, "effective_density_of_conduction_states_at_300_K_per_cm3": 1.6e+19, "conduction_bottom_at": "zone-boundary point k = (0, 0.5, 0)", "distance_to_the_next_conduction_band_eV": 0.26, "hole_mass_mₑ": 0.29, "hole_masses_by_direction_mₑ": {"at 18° from [10−1]": 0.11, "at 12° from [101]": 1.3, "along b": 1.9}, "hole_density_of_states_mass_mₑ": 0.59, "effective_density_of_valence_states_at_300_K_per_cm3": 1.2e+19, "valence_top_at": "zone-boundary point k = (0, 0.5, 0)", "distance_to_the_next_valence_band_eV": 0.79}, "structure": {"cell": {"a": 6.821, "b": 3.556, "c": 6.167, "beta": 98.24}, "sites": [["Au", "2a", 0, 0, 0], ["Rh", "2f", 0.5, 0.2481, 0.25], ["S", "4g", 0.3226, 0.2321, 0.5535]], "relaxed_in": "r²SCAN", "starting_structure": "a calculated one from the Alexandria database"}, "ground_state": {"method": "r²SCAN", "program": "dft", "energy_above_hull_meV_per_atom": 59, "magnetic_order": "none"}, "notes_on_the_results": {"notes": ["The gap of these bands, 0.42 eV, is well under HSE06's with spin–orbit coupling, 0.95, but HSE06 can overstate the gaps of such compounds, so either may be the nearer.", "The remaining notes are on the crystal's structure and ground state.", "The crystal lies 59 meV per atom above another structure of this formula, one from OQMD in space group R-3m.", "In r²SCAN, a gap as narrow as this crystal's is often half the real one, or less."]}, "run_times": {"this_property": ["r²SCAN single point with band energies (8 atoms, 150 k-points, bands at 99 k-points): 13 s on 4 vCPUs (AMD EPYC).", "r²SCAN single point with band energies, 4 runs (8 atoms, 150 k-points): from 6 s (bands at 297 k-points) to 9 s (bands at 320 k-points) on 16 vCPUs (AMD EPYC), summing to 32 s.", "BoltzTraP2, band interpolation and Boltzmann transport (8 atoms, 3 bands, 627 irreducible k-points): 14 s on 4 vCPUs (Intel Xeon).", "Together these used 10 vCPU-minutes."]}}